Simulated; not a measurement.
{"formula": "CuFeO2", "space_group": "P6_3/mmc", "property": "electronic permittivity and Born charges", "method": {"name": "HSE06 perturbation theory, with the ions held, on the structure from r²SCAN+U (U = 2.5 eV on Fe), in its magnetic order and averaged over that order's domains", "program": "dft", "known_error": "In our tests of HSE06 on 15 magnetic insulators, beside four in which it gave no value or didn't finish, the electronic permittivity was typically 6% from the measured one, and no crystal's mean error was much over 10%, except in two compounds of Eu, whose values were 20 and 51% too high."}, "notes": ["The indices and the reflectance, at normal incidence, hold well below the gap and above the vibrations, and the polarisability is by Clausius and Mossotti's relation. A single permittivity is a mean over directions, and the single index and the reflectance follow from the mean electronic permittivity. The principal indices are listed lowest first, and the birefringence is their spread.", "Tensors have x along a and y in the plane of a and b, and a Born tensor is that of the atom at its site's listed position, with a row for each direction of the field.", "The structure's stability wasn't tested in HSE06.", "The remaining notes are on the crystal's structure and ground state.", "r²SCAN binds monovalent Cu in oxides too weakly against divalent Cu and the metal, by about 0.1 eV for each Cu atom in our test against measurement. So it makes Cu₂O unstable against CuO and Cu, though the real one is stable.", "In our tests on oxides, the gap in r²SCAN with a U missed measured ones by 0.5 eV on average, and was about as often too wide as too narrow.", "r²SCAN+U can choose the wrong magnetic order, or give one to a crystal that really has none."], "caution": "Some of these results are doubtful; see the notes after them.", "structure": {"cell": {"a": 3.04, "c": 11.422}, "sites": [["Cu", "2c", "1/3", "2/3", 0.25], ["Fe", "2a", 0, 0, 0], ["O", "4f", "1/3", "2/3", 0.0901]], "relaxed_in": "r²SCAN+U (U = 2.5 eV on Fe)", "starting_structure": "a measured one from the Crystallography Open Database"}, "values": {"electronic_permittivity": 6.19, "refractive_index": 2.49, "principal_refractive_indices": [2.351, 2.554, 2.554], "birefringence": 0.203, "reflectance_below_the_gap": 0.182, "electronic_polarisability_Å3_per_formula_unit": 6.91, "electronic_permittivity_tensor": [[6.52, 0, 0], [0, 6.52, 0], [0, 0, 5.53]], "born_charges_e": [{"site": "Cu", "mean": 0.78, "tensor": [[0.52, 0, 0], [0, 0.52, 0], [0, 0, 1.3]]}, {"site": "Fe", "mean": 3.74, "tensor": [[4.27, 0, 0], [0, 4.27, 0], [0, 0, 2.67]]}, {"site": "O", "mean": -2.26, "tensor": [[-2.4, 0, 0], [0, -2.4, 0], [0, 0, -1.99]]}]}, "ground_state": {"method": "r²SCAN+U", "program": "dft", "energy_above_hull_meV_per_atom": 12, "magnetic_order": "antiferromagnetic"}, "notes_on_the_results": {"notes": ["Where the gap without exact exchange is narrow or closed, as it is here, HSE06's electronic permittivity can be far off.", "The remaining notes are on the crystal's structure and ground state.", "In its magnetic order, a distortion strains the crystal by up to 0.2%, which is averaged out in the structure that is given."]}, "run_times": {"this_property": ["HSE06 single point (32 atoms, 24 k-points, spin-polarised): 1.9 min on 16 vCPUs (AMD EPYC).", "HSE06 DFPT permittivity and Born charges with their ground state (32 atoms, 24 k-points, spin-polarised): 71 min on 32 vCPUs (AMD EPYC).", "Together these used 39 vCPU-hours."]}}